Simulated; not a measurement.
{"formula": "InAsSe", "space_group": "Pnma", "property": "one free layer's structure and bands, and the energy to peel it off the crystal", "method": {"name": "r²SCAN+rVV10, with HSE06 for the gap that is marked so", "program": "dft", "known_error": "In our tests its exfoliation energies lay within the wide scatter of measurements for three crystals and 35% under the one measurement for a fourth, the gaps of 11 monolayers were on average a fifth narrower than tunnelling spectra give on a substrate (which itself narrows them), and the ionisation energies of three dichalcogenides were within 0.15 eV of the usual values on a substrate, so that with the narrow gaps their affinities came out 0.4 to 0.6 eV too large, while wide-gap BN's ionisation energy was 1.5 eV too small. Those tests were all without HSE06."}, "notes": ["X lies along the layer's a, and Y along its b.", "The layer's values leave out spin–orbit coupling.", "The layer was relaxed with about 14 Å of vacuum between its images, keeping its symmetry, and wasn't tested for distortions or unstable vibrations. Its cell is converged to about 0.3% by its stress, with any steps made between relaxations in fixed cells.", "The space group and the ground state are the bulk crystal's, as are the sizes of the errors in the later notes, though their warnings about the method hold for the layer too."], "caution": "Some of these results are doubtful; see the notes after them.", "values": {"exfoliation_energy_meV_per_Å2": 21.8, "exfoliation_energy_meV_per_atom": 106, "layer_band_gap_eV": 1.42, "layer_gap_is_direct": null, "layer_least_direct_gap_eV": 1.43, "layer_least_direct_gap_at": "Γ", "layer_band_gap_hse06_eV": 1.86, "layer_ionisation_energy_eV": 5.56, "layer_electron_affinity_eV": 4.14, "layer_magnetic_order": "none", "layer_thickness_between_outermost_nuclei_Å": 3.49, "layer_strain_when_freed_percent": {"least": -1.4, "greatest": 2.7}, "layer_spacing_in_the_crystal_Å": 5.5, "shortest_contact_between_layers_Å": 3.58}, "structure": {"free_layer": {"layer_group_in_its_standard_setting": "p2_1/m11", "cell": {"a": 3.841, "b": 7.698, "gamma": 90.0}, "columns": ["element", "x", "y", "height_Å"], "atoms": [["In", 0.25, 0.8393, -0.776], ["In", 0.75, 0.1607, 0.776], ["As", 0.25, 0.5004, -0.838], ["As", 0.75, 0.4996, 0.838], ["Se", 0.75, 0.0327, -1.746], ["Se", 0.25, 0.9674, 1.746]], "relaxed_in": "r²SCAN+rVV10"}, "bulk_crystal": {"cell": {"a": 7.496, "b": 3.895, "c": 11.003}, "sites": [["In", "4c", 0.1605, 0.25, 0.0845], ["As", "4c", 0.0074, 0.25, 0.4242], ["Se", "4c", 0.0491, 0.25, 0.8461]], "relaxed_in": "r²SCAN+rVV10", "starting_structure": "a calculated one from the Alexandria database"}}, "ground_state": {"method": "r²SCAN+rVV10", "program": "dft", "energy_above_hull_meV_per_atom": 41, "magnetic_order": "none"}, "notes_on_the_results": {"notes": ["The layer's gap comes out indirect, with its valence top at a point 0.2 of the way from Γ to Y and its conduction bottom at Γ, but by under 0.1 eV, too little for the method to settle.", "In HSE06, by the DFT code, at the same positions and without spin–orbit coupling, the layer's gap is 1.86 eV, direct or nearly so. The crystal's gap in HSE06 is 1.25 eV.", "The shortest contact between the crystal's layers is As–Se, which may be partly a chemical bond, unlike those in the van der Waals crystals of our tests.", "The remaining notes are on the crystal's structure and ground state.", "At its size, the gap in r²SCAN+rVV10 is typically 20 to 40% too narrow, by our tests, and can be under half the real one."]}, "run_times": {"this_property": ["r²SCAN+rVV10 single point, 7 runs: from 11 s (6 atoms, 40 k-points, cell with vacuum) to 82 s (12 atoms, 160 k-points) on 4 vCPUs, summing to 4.7 min.", "r²SCAN+rVV10 single point, 2 runs (12 atoms, 160 k-points): 15 to 18 s each on 16 vCPUs (AMD EPYC).", "r²SCAN+rVV10 relaxation in a fixed cell, 5 runs (6 atoms, 40 k-points, cell with vacuum): from 7 s (6 steps) to 12 s (7 steps) on 16 vCPUs (AMD EPYC), summing to 48 s.", "r²SCAN+rVV10 single point with band energies (6 atoms, 18 k-points, bands at 53 k-points, cell with vacuum): 10 s on 16 vCPUs (AMD EPYC).", "r²SCAN+rVV10 single point with band energies, 2 runs (6 atoms, 18 k-points, cell with vacuum): 18 s (bands at 30 k-points) and 26 s (bands at 35 k-points) on 4 vCPUs.", "HSE06 single point with band energies (6 atoms, 32 k-points, bands at 5 k-points, cell with vacuum): 19 s on 32 vCPUs (AMD EPYC).", "HSE06 single point with band energies (12 atoms, 48 k-points, bands at 1 k-point): 33 s on 16 vCPUs (AMD EPYC).", "Together these used 65 vCPU-minutes."]}}